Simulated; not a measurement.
{"what": "the Si 2p and O 1s XPS lines at a defect", "defect": "a vacancy of Si", "passivant": "H", "place": "3.1 Å into the Si₀.₇₅Ge₀.₂₅ from interface 1, the upper (001) face of Si₀.₇₅Ge₀.₂₅ under SiO₂", "stack": "HfO₂/SiO₂ on Si₀.₇₅Ge₀.₂₅(001)", "series": ["XPS lines: H at one Si vacancy (at Si77, a vacancy of Si) in a stack of HfO₂/SiO₂ on Si₀.₇₅Ge₀.₂₅(001), by the number of passivating atoms"], "model": "The clean cell has 289 atoms and is 10.9 × 10.9 Å in the plane. It repeats 16 Å of Si₀.₇₅Ge₀.₂₅, 6 Å of amorphous SiO₂, 10 Å of amorphous HfO₂ and 6 Å of amorphous SiO₂, with no vacuum. The cell is a periodic stack of 16 Å of Si₀.₇₅Ge₀.₂₅(001), at Si's r²SCAN lattice in the plane, and 10 Å of amorphous HfO₂, of about 9.5 g/cm³, with 6 Å of amorphous SiO₂ between them on each side. The alloy is ordered, and its outermost plane on each face is all Si. The channel's two faces have 24 Si–O and 4 Si–H bonds, and 2 Si–Si between their own atoms. The film has just enough oxygen to close every shell. The learned potentials NEP89 and PET-MAD melted the film and cooled it over about 160 ps, with restraints that kept the faces' chosen bonds, the layers and a small dipole, and kept it from crystallising. It was chosen from several such quenches for a clean gap and a weak field in the channel, in r²SCAN, as HfO₂/SiO₂ on Si(001), whose elements were then changed. r²SCAN made and undid 12 defects in it, to let it settle, and relaxed its atoms and its period. A real interface has many local structures, and this is only one model.", "method": "XPS binding energies by ΔSCF in VASP 6.6.1, with plane waves to 420 eV and PAW potentials, in the screened hybrid HSE06, the meta-GGA r²SCAN and the GGA PBEsol, each self-consistent. A binding energy is the total energy with one core electron taken from one atom, less the ground state's, with the atoms held. The valence electrons relax about the hole. The hole is spherical and has no spin, and the other core electrons are frozen, so there are no multiplets, spin–orbit splittings, satellites or widths. The structures were relaxed beforehand in our DFT code's HSE06. The runs have the one k-point (¼, ¼, ¼). The electron leaves the cell, and the hole's periodic images are removed by this study's own solution of Komsa and Pasquarello's model, with the layers' calculated optical permittivities. That leaves a lone hole at its nearest interface, with the thick layer on each side going on for ever, and with any layer of under 8.5 Å between them as it is. No layer has free carriers. The defect has the lowest form that a search found near its site, from starts that were built by rule or proposed by learned potentials. It's named as it was built, and its bonds show what it became. Only a few of the added and near atoms have a hole. Most near ones were picked for a bond to an added atom or for the largest change of their potential in our DFT code, so they aren't typical. Each charge has the spin that a search for lower electronic states found in our DFT code, and keeps it with the hole. Of the charges that stayed at the defect, those given are up to three that HSE06 has lowest as the Fermi level crosses the gap of Si₀.₇₅Ge₀.₂₅, with the one at its top, and the neutral one of a bare O vacancy. None under −4 was tried, and those over +4 only for some impurities and added protons. The defect's own images are removed by that model too, with static permittivities, and its cell is lined up with the clean stack at the far atoms. The PAW files are Ge_d_GW, H, Hf_sv_GW, O and Si_GW. VASP's warning from BRMIX comes once, as a charged cell's run starts from neutral atoms' densities, and is harmless there. Where mixing didn't settle, a run went on by direct minimisation, and any error from FEXCP is that first try's.", "known_errors": "Against measurements, this study's HSE06 values (r²SCAN's at metals) were off on average by 0.32 eV (28.4%) in 55 shifts of atoms at interfaces or defects (with the right sign in 50 of the 51 of 0.3 eV or more), 0.33 eV (12.1%) in 16 shifts between layers (with the right sign in 16 of the 16 of 0.3 eV or more) and 0.42 eV (42% of a typical shift of 1 eV) in 38 lines counted from another element's or from a metal's Fermi level. Our marks are 25% with nine right signs in ten for each of the first two groups, and 0.5 eV for the third. By those, the first misses. Without GeO₂'s values, whose miss led us to change Ge's PAW file, the first group was 0.29 eV (26.6%) off, and the first misses. 49 more measured values have no calculated one. A measured peak's assignment to a bonding is itself often inferred, and some were measured on another shell, as Ga's and Ge's 3d. Of the shifts in the first two groups, Si's 36 were 0.20 eV (10.8%) off; O's 12 were 0.50 eV (32.1%) off. As a test of the frozen core, HSE06's shifts between gas molecules were set against all-electron ΔSCF in PySCF: Si 2p was, on average over 5 shifts, 0.26 eV (12%) too large; O 1s was, on average over 15 shifts, 0.02 eV (1%) off. In r²SCAN, a cell of twice the area moved six shifts in three clean stacks by up to 0.04 eV (4% of a shift of 1 eV), and a 4 × 4 mesh of k-points by up to 0.01. A shift between two layers includes this model's interface dipole. Its error can only be judged from the band offsets, which have the functional's own error too. In our DFT code's HSE06 its barrier for holes from amorphous HfO₂ into amorphous SiO₂, as a mean over its interfaces, is 0.54 eV (53%) under the median of 2 laboratories' measurements. Over this study's defects the size checks average 0.02, 0.03 and 0.07 eV at charges 0, ±1 and ±2 (about 9, 3 and 6% of the initial-state changes), though far-reaching forms have none. At ±3 and ±4, where few have one, the correction for the defect's images averages 0.4 eV (25%). No higher charge has one, so those are the least sure. ", "notes": ["An unpaired electron splits the lines of the atoms that it lies on, and the values are of the mean.", "A hole and its periodic images can pull an empty level under the filled ones, and the lowest state then has electrons in that level, which sudden photoemission need not put there. Where that happened or was likely, or the run didn't settle, the value is instead that of the state which direct minimisation reaches from the ground state's orbitals, with no empty bands, of which VASP warns. That is so in r²SCAN and PBEsol for O212 in the clean stack, O247 in the clean stack and O142 in the clean stack."], "conventions": "A shift is positive where the binding energy is higher, and counts from a layer's mean line in the clean stack: Si 2p from that of the Si₀.₇₅Ge₀.₂₅ and O 1s from that of the amorphous SiO₂ between interfaces 1 and 2. A mean line is that of the layer's regular inner atoms, with their mean initial state and the mean screening of up to three of them. A shift's initial-state part is that of the core's Kohn–Sham level in the ground state, and its final-state part is the rest, which comes from how the hole is screened. Each binding energy is calculated as a difference from the same line in a gas, and put on an absolute scale by the measured Si 2p at 107.3 eV in SiH₄ (as given in Ozaki, arXiv:1607.05544, 2016) and O 1s at 539.9 eV in H₂O (as given in Huang, J. Chem. Theory Comput., 20, 7990, 2024). A shift uses no measured value. The valence edge of Si₀.₇₅Ge₀.₂₅ is its bulk's, at the layer's middle in the clean stack, in each functional's own bands, and a crystal's includes spin–orbit coupling. Its distance from this cell's last filled level is our DFT code's, with r²SCAN's for PBEsol. A measurement from the Fermi level is higher by that level's height over the edge. An IAO charge is an atom's charge in our DFT code's intrinsic atomic orbitals, in HSE06, without the hole. Atoms keep their numbers in the clean stack. A depth counts from the plane that divides two layers, which an interface's own atoms can lie on either side of. Interface 1 is the upper (001) face of Si₀.₇₅Ge₀.₂₅ under SiO₂. Interface 2 is the first interface of SiO₂ with HfO₂. Interface 3 is the second interface of SiO₂ with HfO₂. Interface 4 is the lower (001) face of Si₀.₇₅Ge₀.₂₅ under SiO₂. Added atoms follow the last. A change is an atom's binding energy with the defect, less its own in the clean stack. Places in Å count from the defect's centre, with z across the layers.", "mean_lines_of_the_clean_stack": [{"line": "Si 2p", "layer": "Si₀.₇₅Ge₀.₂₅", "inner_atoms": 48, "of_which_a_hole_counts_in_the_mean": 1, "shift_eV": "the zero", "Si 2p binding energy from the valence edge of Si₀.₇₅Ge₀.₂₅, eV": {"HSE06": 99.41, "r²SCAN": 99.54, "PBEsol": 99.83}, "standard_deviation_of_their_initial_state_shifts_in_PBEsol_eV": 0.08, "slope_of_the_layer's_initial_state_shifts_along_z_in_PBEsol_eV_per_nm": 0.04, "part of the line that is screening by the other layers, in the continuum model, eV": 0.02}, {"line": "Si 2p", "layer": "amorphous SiO₂ between interfaces 1 and 2", "inner_atoms": 9, "of_which_a_hole_counts_in_the_mean": 3, "shift_eV": {"HSE06": 3.74, "r²SCAN": 3.82, "PBEsol": 3.44}, "Si 2p binding energy from the valence edge of Si₀.₇₅Ge₀.₂₅, eV": {"HSE06": 103.14, "r²SCAN": 103.36, "PBEsol": 103.27}, "standard_deviation_of_their_initial_state_shifts_in_PBEsol_eV": 0.21, "slope_of_the_layer's_initial_state_shifts_along_z_in_PBEsol_eV_per_nm": -0.34, "part of the line that is screening by the other layers, in the continuum model, eV": -0.55}, {"line": "O 1s", "layer": "amorphous SiO₂ between interfaces 1 and 2", "inner_atoms": 14, "of_which_a_hole_counts_in_the_mean": 3, "shift_eV": "the zero", "O 1s binding energy from the valence edge of Si₀.₇₅Ge₀.₂₅, eV": {"HSE06": 532.23, "r²SCAN": 532.53, "PBEsol": 532.67}, "standard_deviation_of_their_initial_state_shifts_in_PBEsol_eV": 0.16, "slope_of_the_layer's_initial_state_shifts_along_z_in_PBEsol_eV_per_nm": -0.34, "part of the line that is screening by the other layers, in the continuum model, eV": -0.55}, {"line": "O 1s", "layer": "amorphous HfO₂", "inner_atoms": 27, "of_which_a_hole_counts_in_the_mean": 3, "shift_eV": {"HSE06": -1.34, "r²SCAN": -1.39, "PBEsol": -1.31}, "O 1s binding energy from the valence edge of Si₀.₇₅Ge₀.₂₅, eV": {"HSE06": 530.89, "r²SCAN": 531.14, "PBEsol": 531.36}, "standard_deviation_of_their_initial_state_shifts_in_PBEsol_eV": 0.23, "slope_of_the_layer's_initial_state_shifts_along_z_in_PBEsol_eV_per_nm": 0.02, "part of the line that is screening by the other layers, in the continuum model, eV": 0.01}, {"line": "Si 2p", "layer": "amorphous SiO₂ between interfaces 3 and 4", "inner_atoms": 8, "of_which_a_hole_counts_in_the_mean": 3, "shift_eV": {"HSE06": 3.93, "r²SCAN": 4.02, "PBEsol": 3.61}, "Si 2p binding energy from the valence edge of Si₀.₇₅Ge₀.₂₅, eV": {"HSE06": 103.34, "r²SCAN": 103.55, "PBEsol": 103.44}, "standard_deviation_of_their_initial_state_shifts_in_PBEsol_eV": 0.53, "slope_of_the_layer's_initial_state_shifts_along_z_in_PBEsol_eV_per_nm": -0.11, "part of the line that is screening by the other layers, in the continuum model, eV": -0.56}, {"line": "O 1s", "layer": "amorphous SiO₂ between interfaces 3 and 4", "inner_atoms": 16, "of_which_a_hole_counts_in_the_mean": 3, "shift_eV": {"HSE06": 0.05, "r²SCAN": 0.04, "PBEsol": 0.03}, "O 1s binding energy from the valence edge of Si₀.₇₅Ge₀.₂₅, eV": {"HSE06": 532.28, "r²SCAN": 532.57, "PBEsol": 532.7}, "standard_deviation_of_their_initial_state_shifts_in_PBEsol_eV": 0.33, "slope_of_the_layer's_initial_state_shifts_along_z_in_PBEsol_eV_per_nm": -0.11, "part of the line that is screening by the other layers, in the continuum model, eV": -0.55}], "the_same_atoms_in_the_clean_stack": [{"atom": "Si85", "place": "1.7 Å into the Si₀.₇₅Ge₀.₂₅ from interface 1", "bonds_angstrom": {"Si77": 2.361, "Si94": 2.367, "Si95": 2.388, "Ge80": 2.419}, "iao_charge": -0.16, "Si 2p shift, eV": {"HSE06": -0.05, "r²SCAN": -0.06, "PBEsol": -0.06}, "parts_of_PBEsol's_shift_eV": {"initial_state": -0.16, "final_state": 0.1}}, {"atom": "O101", "place": "0.7 Å into the amorphous SiO₂ from interface 1", "bonds_angstrom": {"Si119": 1.614, "Si90": 1.621}, "bond_angles_degrees": [138], "iao_charge": -0.92, "O 1s shift, eV": {"HSE06": -0.68, "r²SCAN": -0.67, "PBEsol": -0.65}, "parts_of_PBEsol's_shift_eV": {"initial_state": -0.21}}], "with_the_defect": [{"charge": "0", "net_spin_moment_mu_B": 1, "hirshfeld_spins_in_dft's_HSE06": {"Si66": 0.48}, "Fermi levels at which our DFT code's HSE06 has it lowest of the charges that stayed at the defect, in eV over the valence edge of Si₀.₇₅Ge₀.₂₅ where that layer comes nearest, in a gap of 0.91 eV": [0.0], "place": "2.7 Å into the Si₀.₇₅Ge₀.₂₅ from interface 1", "new_bonds_angstrom": {"Si85–H290": 1.49}, "atoms_with_a_hole": [{"atom": "Si85", "which": "bonded to the added H", "place": "1.5 Å into the Si₀.₇₅Ge₀.₂₅ from interface 1", "bonds_angstrom": {"H290": 1.487, "Si95": 2.35, "Si94": 2.357, "Ge80": 2.399}, "iao_charge": -0.06, "Si 2p shift, eV": {"HSE06": -0.1, "r²SCAN": -0.12, "PBEsol": -0.18}, "parts_of_PBEsol's_shift_eV": {"initial_state": -0.42, "final_state": 0.24}, "change_eV": {"HSE06": -0.05, "r²SCAN": -0.05, "PBEsol": -0.12}, "parts_of_PBEsol's_change_eV": {"initial_state": -0.26, "final_state": 0.14}}, {"atom": "O101", "which": "4.3 Å from the defect's centre", "place": "0.6 Å into the amorphous SiO₂ from interface 1", "bonds_angstrom": {"Si119": 1.627, "Si90": 1.635}, "bond_angles_degrees": [143], "O 1s shift, eV": {"HSE06": -0.67, "r²SCAN": -0.68, "PBEsol": -0.68}, "parts_of_PBEsol's_shift_eV": {"initial_state": -0.09, "final_state": -0.59}, "change_eV": {"HSE06": 0.01, "r²SCAN": -0.01, "PBEsol": -0.03}, "parts_of_PBEsol's_change_eV": {"initial_state": 0.12, "final_state": -0.15}}], "near_atoms_angstrom": {"H290": [0.26, 0.26, 0.43], "Si85": [1.17, 1.19, 1.14], "Si82": [-1.34, -1.71, 0.47], "Si69": [0.67, -1.75, -1.46], "Si66": [-1.73, 1.19, -1.97], "Ge80": [2.38, 2.49, -0.47], "Si90": [-3.03, -0.5, 1.85], "Si94": [2.9, -0.02, 2.2], "Si95": [-0.05, 2.81, 2.33], "Ge62": [2.16, -0.35, -3.02], "Si78": [2.37, -3.0, -0.32], "Si76": [-2.95, 2.56, -0.5], "Si93": [-0.86, -3.43, 2.05], "Si63": [-0.35, 2.51, -3.28], "Ge74": [-3.0, -2.92, -0.76], "O101": [-2.72, 0.22, 3.28], "O105": [2.37, -0.83, 3.52], "Si61": [-0.33, -3.0, -3.21], "Si58": [-3.06, -0.21, -3.32], "O106": [-0.8, 2.45, 3.72]}, "PBEsol's initial-state changes of the near atoms' lines, with no hole, eV": {"Si85 2p": -0.26, "Si82 2p": 0.37, "Si69 2p": 0.5, "Si66 2p": -0.14, "Ge80 2p": -0.04, "Si90 2p": 0.36, "Si94 2p": -0.04, "Si95 2p": -0.1, "Ge62 2p": 0.08, "Si78 2p": 0.07, "Si76 2p": 0.03, "Si93 2p": -0.12, "Si63 2p": -0.1, "Ge74 2p": -0.13, "O105 1s": -0.03, "Si61 2p": -0.05, "Si58 2p": -0.09, "O106 1s": -0.05}}, {"charge": "−1", "net_spin_moment_mu_B": 0, "place": "2.6 Å into the Si₀.₇₅Ge₀.₂₅ from interface 1", "new_bonds_angstrom": {"Si85–H290": 1.49}, "atoms_with_a_hole": [{"atom": "Si85", "which": "bonded to the added H", "place": "1.5 Å into the Si₀.₇₅Ge₀.₂₅ from interface 1", "bonds_angstrom": {"H290": 1.491, "Si95": 2.349, "Si94": 2.352, "Ge80": 2.4}, "iao_charge": -0.06, "Si 2p shift, eV": {"HSE06": -0.37, "r²SCAN": -0.36, "PBEsol": -0.35}, "parts_of_PBEsol's_shift_eV": {"initial_state": -0.61, "final_state": 0.26}, "change_eV": {"HSE06": -0.32, "r²SCAN": -0.3, "PBEsol": -0.29}, "parts_of_PBEsol's_change_eV": {"initial_state": -0.45, "final_state": 0.16}}, {"atom": "O101", "which": "4.2 Å from the defect's centre", "place": "0.6 Å into the amorphous SiO₂ from interface 1", "bonds_angstrom": {"Si119": 1.615, "Si90": 1.646}, "bond_angles_degrees": [143], "O 1s shift, eV": {"HSE06": -0.89, "r²SCAN": -0.88, "PBEsol": -0.82}, "parts_of_PBEsol's_shift_eV": {"initial_state": -0.26, "final_state": -0.56}, "change_eV": {"HSE06": -0.21, "r²SCAN": -0.21, "PBEsol": -0.17}, "parts_of_PBEsol's_change_eV": {"initial_state": -0.06, "final_state": -0.11}}], "near_atoms_angstrom": {"H290": [0.26, 0.22, 0.49], "Si85": [1.19, 1.22, 1.09], "Si69": [0.55, -1.53, -1.5], "Si82": [-1.33, -1.72, 0.52], "Si66": [-1.46, 0.99, -1.94], "Ge80": [2.37, 2.51, -0.55], "Si90": [-3.04, -0.5, 1.8], "Si94": [2.93, 0.03, 2.14], "Si95": [-0.04, 2.85, 2.25], "Si78": [2.29, -2.88, -0.4], "Ge62": [2.16, -0.32, -3.1], "Si76": [-2.84, 2.48, -0.65], "Si63": [-0.39, 2.52, -3.33], "Ge74": [-2.99, -2.88, -0.77], "O101": [-2.73, 0.25, 3.24], "O105": [2.39, -0.78, 3.46], "Si61": [-0.34, -2.91, -3.24], "O106": [-0.79, 2.49, 3.65], "Si58": [-3.01, -0.13, -3.35]}, "PBEsol's initial-state changes of the near atoms' lines, with no hole, eV": {"Si85 2p": -0.45, "Si69 2p": 0.37, "Si82 2p": -0.16, "Si66 2p": -0.63, "Ge80 2p": -0.2, "Si90 2p": 0.11, "Si94 2p": -0.22, "Si95 2p": -0.28, "Si78 2p": -0.1, "Ge62 2p": -0.3, "Si76 2p": -0.13, "Si63 2p": -0.41, "Ge74 2p": -0.33, "O101 1s": -0.06, "O105 1s": -0.13, "Si61 2p": -0.24, "O106 1s": -0.18, "Si58 2p": -0.38}}], "agreement_of_the_functionals_on_the_changes": {"margin": 0.1, "all methods": {"on_each_atom's_sign": {"agree": 2, "disagree": 0, "too_close_to_tell": 2}, "on_each_pair's_order": {"agree": 3, "disagree": 0, "too_close_to_tell": 3}}, "r²SCAN against HSE06": {"on_each_atom's_sign": {"agree": 2, "disagree": 0, "too_close_to_tell": 2}, "on_each_pair's_order": {"agree": 4, "disagree": 0, "too_close_to_tell": 2}, "mean_difference": 0.0, "mean_absolute_difference_as_percent_of_the_mean_size": 6.8, "mean_absolute_difference_in_changes_between_atoms_as_percent_of_their_mean_size": 10.4}, "PBEsol against HSE06": {"on_each_atom's_sign": {"agree": 2, "disagree": 0, "too_close_to_tell": 2}, "on_each_pair's_order": {"agree": 4, "disagree": 0, "too_close_to_tell": 2}, "mean_difference": -0.01, "mean_absolute_difference_as_percent_of_the_mean_size": 30.5, "mean_absolute_difference_in_changes_between_atoms_as_percent_of_their_mean_size": 34.8}}, "median minutes for one hole on 32 CPUs, with each functional starting from the last one's orbitals": {"PBEsol": 16.1, "r²SCAN": 11.9, "HSE06": 74.0}, "run_times": ["single points of the ground state in VASP, in PBEsol, then r²SCAN, then HSE06, 3 runs (289 atoms): 5,301 to 11,611 s each on 32 vCPUs (AMD EPYC).", "single points with a core hole in VASP, in PBEsol, then r²SCAN, then HSE06, 22 runs (289 atoms): 3,664 to 15,819 s each on 32 vCPUs (AMD EPYC, Intel Xeon).", "single points with a core hole and no empty bands in VASP, from PBEsol's ground state, in PBEsol, then r²SCAN, 3 runs (289 atoms): 1,570 to 3,064 s each on 32 vCPUs (AMD EPYC, Intel Xeon)."]}